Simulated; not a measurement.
{"formula": "FeC2O4·2H2O", "space_group": "C2/c", "property": "a calculation that gave no result", "of": {"calculation": "Bader's analysis"}, "method": {"name": "Bader's analysis, for the crystal as relaxed in r²SCAN+U+rVV10 (U = 2.5 eV on Fe)", "program": "dft"}, "notes": ["The remaining notes are on the crystal's structure and ground state.", "In our tests on oxides, the gap in r²SCAN with a U missed measured ones by 0.5 eV on average, and was about as often too wide as too narrow.", "r²SCAN+U+rVV10 can choose the wrong magnetic order, or give one to a crystal that really has none."], "caution": "The crystal's structure or ground state is in some doubt; see the notes after the results.", "structure": {"cell": {"a": 11.026, "b": 5.555, "c": 9.374, "beta": 124.17}, "sites": [["Fe", "4e", 0, 0.0571, 0.25], ["H", "8f", 0.1729, 0.1575, 0.1445], ["H", "8f", 0.2731, -0.123, 0.8472], ["C", "8f", 0.051, 0.4418, 0.8499], ["O", "8f", 0.0878, 0.3568, 0.4232], ["O", "8f", 0.0882, 0.24, 0.9217], ["O", "8f", 0.1891, 0.0576, 0.2396]], "relaxed_in": "r²SCAN+U+rVV10 (U = 2.5 eV on Fe)", "starting_structure": "a measured one from the Crystallography Open Database"}, "ground_state": {"method": "r²SCAN+U+rVV10", "program": "dft", "energy_above_hull_meV_per_atom": 41, "magnetic_order": "antiferromagnetic"}, "notes_on_the_results": {"notes": ["The DFT code has no result, since this run didn't finish.", "The remaining notes are on the crystal's structure and ground state.", "Its volume ends 8% smaller and its cell's a ends 9% shorter than in the measured structure from which it began. The calculation leaves out thermal and zero-point expansion."]}, "run_times": {"this_calculation": ["r²SCAN+U+rVV10 single point with Bader charges, stopped by an error, 2 runs (52 atoms, 96 k-points, spin-polarised): 18 to 19 min each on 16 vCPUs (AMD EPYC).", "r²SCAN+U+rVV10 single point with Bader charges, stopped by an error (52 atoms, 96 k-points, spin-polarised): 13 min on 32 vCPUs (AMD EPYC).", "Together these used 17 vCPU-hours."]}}